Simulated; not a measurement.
{"formula": "Sr2B5O9(OH)·H2O", "space_group": "P1", "property": "second-order optical susceptibility", "method": {"name": "r²SCAN perturbation theory to third order, for the electrons at low frequency with the ions held", "program": "The DFT code, with our own scripts for the figures over directions", "known_error": "In our tests on 17 crystals with gaps over 1.5 eV in r²SCAN, a main entry was typically 15% from the one measured with infrared light and at worst 3 times it, in NaNO₂, and small entries were far rougher."}, "notes": ["The response has local fields but no excitons, and keeps r²SCAN's own gap, which is about 5.8 eV on its k-mesh, though a mesh can miss the band edges.", "d is half of χ⁽²⁾, in Voigt's notation with x along a and y in the plane of a and b. Symmetry, and Kleinman's at low frequency, gives the entries that aren't listed, and all change sign in the inverted crystal.", "A powder's d is Kurtz and Perry's root mean square over orientations, which ignores phase matching. The largest d is a size, without its sign.", "Miller's ratio is the powder's d over the cube of the mean linear susceptibility.", "The groups that contain hydrogen are held in one orientation here. In a real crystal such groups often turn or are disordered, which can average their share of the effect away.", "The remaining notes are on the crystal's structure and ground state.", "The gap in r²SCAN is typically 20 to 30% too narrow, by our tests."], "values": {"powder_d_pm_per_V": 0.85, "largest_d_with_pump_and_harmonic_polarised_alike_pm_per_V": 1.2, "light_polarised_for_that_d": "at θ = 51° from z and φ = −159° from x", "d_pm_per_V": {"d22": 0.72, "d13": -0.69, "d33": -0.6, "d12": 0.6, "d16": -0.58, "d32": 0.5, "d31": 0.38, "d23": -0.33, "d11": -0.12, "d14": 0.02}, "refractive_indices_for_light_polarised": {"at θ = 37° from z and φ = 166° from x": 1.61, "at θ = 54° from z and φ = −29° from x": 1.618, "at θ = 82° from z and φ = 66° from x": 1.642}, "miller_ratio_pm_per_V": 0.194}, "structure": {"cell": {"a": 6.495, "b": 6.512, "c": 11.329, "alpha": 88.33, "beta": 86.12, "gamma": 61.37}, "sites": [["Sr", "1a", 0, 0, 0], ["Sr", "1a", 0.0033, 0.813, 0.4759], ["Sr", "1a", 0.4132, 0.9532, 0.6879], ["Sr", "1a", 0.4126, 0.4544, 0.1946], ["H", "1a", 0.925, 0.6468, 0.7259], ["H", "1a", 0.9633, 0.2597, 0.2273], ["H", "1a", 0.8685, 0.2076, 0.7617], ["H", "1a", 0.8976, 0.7481, 0.2353], ["H", "1a", 0.9232, 0.9395, 0.7349], ["H", "1a", 0.9198, 1.0316, 0.233], ["B", "1a", 0.3119, 0.3432, 0.9563], ["B", "1a", 0.353, 0.1617, 0.4163], ["B", "1a", 0.4028, 0.4138, 0.7477], ["B", "1a", 0.4158, 0.9181, 0.2393], ["B", "1a", 0.4949, 0.6029, 0.9089], ["B", "1a", 0.493, 0.4109, 0.5218], ["B", "1a", 0.5301, 0.9153, 0.0144], ["B", "1a", 0.5754, 0.7247, 0.4329], ["B", "1a", 0.8715, 0.5236, 0.9949], ["B", "1a", 0.9055, 0.3313, 0.4746], ["O", "1a", 0.0163, 0.7919, 0.2487], ["O", "1a", 0.0963, 0.3571, 0.0148], ["O", "1a", 0.1381, 0.1691, 0.4789], ["O", "1a", 0.3097, 0.3139, 0.8276], ["O", "1a", 0.3185, 0.5623, 0.9772], ["O", "1a", 0.3363, 0.1367, 0.2852], ["O", "1a", 0.3727, 0.372, 0.4266], ["O", "1a", 0.3987, 0.3584, 0.6333], ["O", "1a", 0.4004, 0.881, 0.1228], ["O", "1a", 0.4413, 0.8475, 0.9156], ["O", "1a", 0.441, 0.6571, 0.5192], ["O", "1a", 0.497, 0.5499, 0.7811], ["O", "1a", 0.5033, 0.7252, 0.3109], ["O", "1a", 0.5109, 0.1457, 0.0079], ["O", "1a", 0.5511, 0.9525, 0.4603], ["O", "1a", 0.7306, 0.4449, 0.9512], ["O", "1a", 0.7499, 0.2541, 0.5118], ["O", "1a", 0.7867, 0.7529, 0.0234], ["O", "1a", 0.8305, 0.5535, 0.4344], ["O", "1a", 0.8507, 0.2111, 0.2076], ["O", "1a", 0.8512, 0.7934, 0.6846], ["O", "1a", 0.9887, 0.0471, 0.7706]], "relaxed_in": "r²SCAN", "starting_structure": "a measured one from the Crystallography Open Database"}, "ground_state": {"method": "r²SCAN", "program": "dft", "energy_above_hull_meV_per_atom": 0, "magnetic_order": "none"}, "run_times": {"this_property": ["r²SCAN DFPT Raman tensors and χ⁽²⁾ with their ground state (42 atoms, 18 k-points, further k-points of its own for the field's response): 3.5 min on 16 vCPUs (Intel Xeon)."]}}